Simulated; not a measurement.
{"material": "amorphous SiO₂/largely crystalline HfO₂ with an oxide layer of 50% Al and 50% B", "family": "dipole layers between amorphous silica and largely crystalline hafnia", "design": {"dopant": "Al", "codopant": "B", "share": 50}, "added_cations_1e14_per_cm2": {"Al": 3.63, "B": 3.63}, "method": "Learned potentials made this structure. NEP89 quenched the two films, and PET-MAD relaxed them, and then, with every mass set to 25 u, melted the middle of the stack at 5000 K, held it at 3200 K for 4.5 ps, cooled it to 1400 K in 9 ps and then to 100 K, and relaxed it. r²SCAN at 500 eV (PAW, Γ point, dipole correction) then relaxed it for up to 12 steps, towards 0.12 eV/Å. Atoms tagged 0 stayed where the potentials put them, and those tagged 2 moved as one body. The undoped stacks' and crystalline oxides' values were calculated beforehand in the DFT code, with the same PAW files. A threshold shift is the vacuum step of a blank, which is the same stack with a layer of HfO₂, less this stack's.", "check_against_measurements": "This method missed its check: for six elements, differences between mean shifts were 0.32 V off, where 0.25 was allowed and predicting no change gives 0.44. That supports a large change's direction, and not its size. The other quantities are unchecked. Measured with Al alone, in other stacks: +40 mV for each 10¹⁴/cm² (Suarez-Segovia et al., IEEE Electron Device Letters), and +0.12 V for 0.56 nm of its oxide (Zheng et al., IEEE Transactions on Electron Devices, 2022). No measured shift was compared for B.", "limits": "There is no silicon channel, gate metal or fixed charge, and the layer was put at the interface by hand. The potentials have no explicit long-range electrostatics. PET-MAD's energies favour large dipoles more than r²SCAN's do, so it probably exaggerates differences between layers. The slab's free faces can set its gap. The melt's height is fixed by an assumed volume for each oxide, which the added thickness mostly repeats.", "note": "This is one small glass. Its step scatters from glass to glass by 0.6 to 1.2 V, depending on the layer, so only the mean of many is a prediction. A state's shares are as the DFT code divides it among the atoms, and another division would give other shares.", "zero_of_the_shifts": "The blank only adds HfO₂ to HfO₂, which should shift nothing, yet its vacuum step lies 0.26 ± 0.05 V from that of the stack with no layer, for an unknown cause. So the zero of these shifts is unsure by about that much, and those from the blank were mostly more negative than the measured ones.", "threshold_shift_of_all_cells_V": {"mean": 0.003, "standard_error": 0.094, "cells": 128, "mean_from_the_stack_with_no_layer": 0.268}, "r2SCAN": {"vacuum_step_hafnia_less_silica_eV": -1.131, "slab_gap_eV": 4.072, "highest_filled_state_shares": {"O": 0.94, "Si": 0.0, "Hf": 0.06, "B": 0.0, "Al": 0.0}, "lowest_empty_state_shares": {"O": 0.43, "Si": 0.0, "Hf": 0.57, "B": 0.0, "Al": 0.0}, "threshold_shift_V": -0.723, "largest_force_left_eV_per_angstrom": 0.119, "dopants": {"Al": {"effective_coordination_number": 4.14, "oxygen_bond_angstrom": 1.801, "share_of_its_oxygens_on_Si": 0.19, "share_of_its_oxygens_on_Hf": 0.69}, "B": {"effective_coordination_number": 2.89, "oxygen_bond_angstrom": 1.363, "share_of_its_oxygens_on_Si": 0.27, "share_of_its_oxygens_on_Hf": 0.55}}, "Si_O_Si_bridges": 44, "oxygens_on_one_Si": 8, "O_O_bonds": 0}, "structure_from_the_learned_potentials": {"cell_angstrom": [10.5, 10.5, 29.0], "elements": "O O O O O O O O O O Si O O Si O Si O Si Si Si O O Si O Si Si O O O O O O O O O Si Si Si Si O O O O Si Si Si Si O O O O O O Si O Si Si Si O Si Si O O O Si O O O O O O O Hf O O Hf O O O Hf Hf O Hf O Hf Hf Hf Hf O Hf O O Hf O O O Hf Hf Hf O O O O O O O O O O O O Hf Hf O Hf Hf O O O Hf O O Hf O O O O O Hf O O O O O O Hf O O Hf O O O O Hf O O O B B Al Al O O B O O O B Al Al O O O O", "tags": "00000010100110011001011100111000000101111111001101010010101110101011111111121122221111221121212211222221111222121122121111112121212212212211222211111111111111111111", "positions_angstrom": [[5.554, 1.892, 6.422], [6.562, 4.452, 5.914], [10.26, 9.547, 7.859], [0.335, 1.472, 8.978], [4.855, 10.169, 7.786], [3.696, 0.195, 5.446], [9.805, 3.254, 11.736], [0.95, 10.071, 5.532], [1.801, 8.648, 12.373], [6.982, 8.707, 7.887], [5.445, 3.518, 6.716], [3.658, 7.146, 14.044], [5.042, 0.902, 11.151], [2.313, 3.588, 6.35], [0.058, 5.784, 8.125], [3.555, 7.191, 9.758], [3.578, 4.446, 15.997], [0.138, 5.9, 6.51], [1.889, 1.726, 8.582], [3.01, 8.002, 15.252], [4.656, 7.613, 8.692], [2.525, 6.18, 9.02], [2.952, 9.653, 12.955], [7.934, 3.621, 9.792], [2.177, 0.62, 5.906], [10.296, 10.442, 9.188], [7.472, 4.238, 12.267], [2.733, 0.642, 12.373], [7.971, 1.625, 11.68], [8.821, 9.131, 5.829], [3.919, 3.954, 6.258], [5.776, 3.847, 8.306], [0.394, 7.495, 6.161], [2.238, 0.575, 7.514], [6.264, 9.827, 5.646], [5.563, 9.943, 11.557], [7.304, 8.705, 6.274], [3.575, 1.555, 11.306], [0.967, 5.99, 9.446], [0.268, 5.477, 12.936], [8.81, 10.441, 9.914], [5.739, 6.06, 12.919], [2.813, 8.611, 9.993], [4.147, 6.232, 12.809], [7.601, 5.665, 6.356], [6.919, 4.729, 9.11], [8.39, 0.07, 11.502], [4.476, 9.231, 12.512], [7.612, 5.646, 7.979], [3.87, 6.656, 11.257], [9.173, 5.46, 5.91], [9.43, 9.659, 12.355], [2.057, 3.175, 7.897], [10.387, 9.056, 6.317], [0.756, 9.952, 10.354], [5.102, 0.3, 6.302], [6.958, 5.737, 11.909], [5.566, 8.991, 8.652], [0.889, 4.739, 10.43], [1.422, 8.595, 10.8], [8.264, 3.173, 11.334], [7.103, 7.134, 5.819], [8.057, 6.9, 12.082], [1.957, 2.213, 5.483], [0.522, 4.254, 11.93], [1.336, 4.87, 6.0], [5.844, 9.194, 10.184], [6.429, 5.661, 10.346], [3.96, 2.999, 11.927], [0.534, 7.31, 10.348], [2.837, 1.65, 9.884], [7.035, 9.891, 12.2], [2.133, 0.718, 16.397], [8.161, 10.386, 19.357], [8.419, 2.494, 19.969], [1.342, 7.276, 22.022], [1.242, 4.612, 15.751], [1.712, 3.29, 12.467], [8.341, 5.91, 23.498], [10.092, 4.611, 23.126], [4.844, 2.027, 22.025], [4.844, 5.908, 23.494], [10.123, 6.214, 19.114], [6.57, 4.177, 17.053], [10.282, 2.647, 18.716], [6.24, 0.332, 19.348], [6.59, 9.86, 23.124], [6.594, 4.614, 23.125], [6.09, 10.454, 15.338], [7.907, 5.692, 16.747], [6.59, 8.387, 21.732], [1.492, 7.538, 15.645], [1.341, 2.025, 22.026], [2.758, 9.993, 17.885], [1.34, 8.716, 23.547], [8.34, 0.658, 23.501], [4.648, 3.351, 17.154], [9.703, 9.437, 19.821], [10.09, 9.862, 23.125], [3.093, 3.137, 21.74], [10.092, 3.137, 21.739], [8.339, 8.717, 23.544], [4.845, 3.467, 23.551], [9.608, 7.691, 14.427], [0.426, 4.408, 19.132], [4.23, 7.323, 19.225], [2.336, 5.618, 17.605], [4.838, 0.658, 23.497], [10.092, 8.387, 21.735], [3.092, 8.388, 21.735], [3.325, 2.039, 17.799], [8.341, 7.275, 22.019], [3.174, 5.762, 19.355], [8.19, 1.223, 15.658], [4.841, 7.276, 22.02], [3.093, 4.611, 23.127], [1.265, 1.652, 19.924], [1.342, 5.906, 23.495], [4.167, 8.222, 16.41], [7.073, 3.722, 19.164], [0.788, 1.876, 17.233], [9.76, 6.669, 17.098], [0.015, 5.837, 14.857], [3.899, 1.101, 15.391], [8.343, 3.468, 23.551], [6.701, 7.054, 16.191], [10.089, 5.858, 21.539], [8.01, 9.344, 15.92], [8.342, 2.025, 22.026], [4.877, 1.854, 19.989], [1.341, 3.465, 23.554], [3.084, 0.609, 21.54], [8.705, 3.197, 17.565], [3.092, 5.86, 21.54], [10.087, 0.609, 21.541], [3.118, 0.901, 19.446], [4.841, 8.716, 23.548], [6.589, 0.61, 21.54], [10.161, 8.747, 16.173], [4.46, 9.875, 19.711], [1.339, 0.657, 23.499], [6.593, 5.859, 21.537], [6.594, 3.138, 21.737], [3.09, 9.863, 23.125], [1.332, 7.009, 19.893], [4.731, 4.422, 18.923], [10.48, 9.156, 18.106], [2.995, 3.741, 12.517], [2.36, 4.898, 16.437], [8.942, 8.099, 12.901], [7.423, 2.508, 16.566], [0.599, 10.269, 15.558], [8.81, 7.658, 19.887], [5.226, 1.127, 15.399], [3.271, 4.92, 13.088], [2.853, 9.498, 14.562], [8.128, 5.361, 18.881], [7.544, 0.084, 15.599], [6.173, 8.684, 16.285], [4.192, 8.819, 18.242], [8.795, 4.985, 15.157], [5.887, 9.418, 17.843], [5.838, 2.332, 15.609], [6.447, 1.931, 18.057]]}, "structure_after_r2SCAN": {"cell_angstrom": [10.5, 10.5, 29.0], "elements": "O O O O O O O O O O Si O O Si O Si O Si Si Si O O Si O Si Si O O O O O O O O O Si Si Si Si O O O O Si Si Si Si O O O O O O Si O Si Si Si O Si Si O O O Si O O O O O O O Hf O O Hf O O O Hf Hf O Hf O Hf Hf Hf Hf O Hf O O Hf O O O Hf Hf Hf O O O O O O O O O O O O Hf Hf O Hf Hf O O O Hf O O Hf O O O O O Hf O O O O O O Hf O O Hf O O O O Hf O O O B B Al Al O O B O O O B Al Al O O O O", "tags": "00000010100110011001011100111000000101111111001101010010101110101011111111121122221111221121212211222221111222121122121111112121212212212211222211111111111111111111", "positions_angstrom": [[5.554, 1.892, 6.422], [6.562, 4.452, 5.914], [10.26, 9.547, 7.859], [0.335, 1.472, 8.978], [4.855, 10.169, 7.786], [3.696, 0.195, 5.446], [9.804, 3.295, 11.765], [0.95, 10.071, 5.532], [1.823, 8.692, 12.356], [6.982, 8.707, 7.887], [5.445, 3.518, 6.716], [3.662, 7.221, 14.038], [5.066, 0.945, 11.122], [2.313, 3.588, 6.35], [0.058, 5.784, 8.125], [3.552, 7.196, 9.753], [3.597, 4.617, 15.921], [0.138, 5.9, 6.51], [1.889, 1.726, 8.582], [3.043, 8.12, 15.235], [4.656, 7.613, 8.692], [2.531, 6.181, 9.008], [2.966, 9.716, 12.92], [7.942, 3.648, 9.804], [2.177, 0.62, 5.906], [10.296, 10.442, 9.188], [7.472, 4.305, 12.266], [2.748, 0.701, 12.335], [7.955, 1.678, 11.681], [8.821, 9.131, 5.829], [3.919, 3.954, 6.258], [5.776, 3.847, 8.306], [0.394, 7.495, 6.161], [2.238, 0.575, 7.514], [6.264, 9.827, 5.646], [5.577, 9.985, 11.535], [7.304, 8.705, 6.274], [3.601, 1.601, 11.275], [0.976, 5.992, 9.44], [0.284, 5.534, 12.909], [8.808, 10.482, 9.905], [5.751, 6.16, 12.894], [2.817, 8.624, 9.966], [4.154, 6.293, 12.815], [7.601, 5.665, 6.356], [6.919, 4.729, 9.11], [8.391, 0.133, 11.49], [4.483, 9.276, 12.479], [7.612, 5.646, 7.979], [3.842, 6.683, 11.26], [9.173, 5.46, 5.91], [9.441, 9.743, 12.345], [2.057, 3.175, 7.897], [10.387, 9.056, 6.317], [0.757, 9.949, 10.346], [5.102, 0.3, 6.302], [6.962, 5.803, 11.887], [5.566, 8.991, 8.652], [0.885, 4.741, 10.418], [1.438, 8.603, 10.788], [8.266, 3.226, 11.351], [7.103, 7.134, 5.819], [8.064, 6.97, 12.05], [1.957, 2.213, 5.483], [0.532, 4.29, 11.931], [1.336, 4.87, 6.0], [5.86, 9.218, 10.176], [6.428, 5.687, 10.329], [3.978, 3.055, 11.879], [0.557, 7.314, 10.338], [2.857, 1.671, 9.86], [7.044, 9.937, 12.186], [2.148, 0.889, 16.313], [8.203, 10.576, 19.26], [8.427, 2.681, 19.89], [1.364, 7.475, 21.94], [1.252, 4.746, 15.728], [1.739, 3.349, 12.463], [8.364, 6.109, 23.415], [10.114, 4.81, 23.044], [4.866, 2.226, 21.942], [4.866, 6.106, 23.412], [10.15, 6.389, 19.041], [6.583, 4.379, 16.983], [10.293, 2.82, 18.638], [6.279, 0.54, 19.268], [6.612, 10.059, 23.042], [6.617, 4.813, 23.042], [6.111, 10.643, 15.25], [7.923, 5.883, 16.688], [6.613, 8.586, 21.65], [1.523, 7.683, 15.628], [1.363, 2.224, 21.944], [2.784, 10.172, 17.812], [1.363, 8.915, 23.465], [8.362, 0.857, 23.419], [4.666, 3.534, 17.08], [9.732, 9.617, 19.735], [10.112, 10.06, 23.042], [3.115, 3.336, 21.658], [10.114, 3.336, 21.656], [8.361, 8.916, 23.462], [4.868, 3.666, 23.469], [9.651, 7.804, 14.365], [0.444, 4.579, 19.044], [4.268, 7.517, 19.172], [2.378, 5.801, 17.538], [4.861, 0.857, 23.414], [10.114, 8.586, 21.652], [3.114, 8.587, 21.652], [3.336, 2.218, 17.7], [8.364, 7.474, 21.937], [3.199, 5.964, 19.287], [8.204, 1.421, 15.562], [4.863, 7.475, 21.938], [3.115, 4.81, 23.044], [1.296, 1.851, 19.848], [1.365, 6.105, 23.413], [4.217, 8.379, 16.367], [7.082, 3.912, 19.085], [0.793, 2.009, 17.173], [9.787, 6.82, 17.02], [0.02, 5.948, 14.822], [3.915, 1.263, 15.286], [8.365, 3.667, 23.469], [6.753, 7.264, 16.102], [10.111, 6.057, 21.457], [8.046, 9.533, 15.794], [8.364, 2.224, 21.944], [4.898, 2.053, 19.901], [1.363, 3.664, 23.472], [3.106, 0.808, 21.458], [8.725, 3.382, 17.486], [3.114, 6.059, 21.458], [10.11, 0.808, 21.459], [3.144, 1.093, 19.355], [4.864, 8.914, 23.466], [6.611, 0.808, 21.458], [10.193, 8.902, 16.089], [4.503, 10.077, 19.641], [1.361, 0.856, 23.416], [6.616, 6.058, 21.455], [6.617, 3.337, 21.655], [3.112, 10.062, 23.043], [1.366, 7.183, 19.812], [4.749, 4.608, 18.851], [10.506, 9.302, 18.03], [3.027, 3.794, 12.502], [2.383, 5.062, 16.384], [8.945, 8.18, 12.857], [7.447, 2.714, 16.465], [0.623, 10.423, 15.483], [8.832, 7.843, 19.809], [5.243, 1.31, 15.308], [3.328, 4.953, 13.103], [2.89, 9.603, 14.524], [8.156, 5.539, 18.812], [7.57, 0.276, 15.49], [6.202, 8.884, 16.205], [4.238, 9.017, 18.181], [8.797, 5.118, 15.116], [5.926, 9.626, 17.76], [5.846, 2.521, 15.53], [6.478, 2.12, 17.964]]}, "run_times": ["melt and quench of 2 cells with the learned potential PET-MAD, 64 runs (164 atoms): 2,103 to 6,297 s each on 4 vCPUs (AMD EPYC, Intel Xeon).", "r²SCAN relaxation, 128 runs (164 atoms): 118 to 925 s each on 16 vCPUs (AMD EPYC, Intel Xeon).", "HSE06 single point, 4 runs (164 atoms): 369 to 558 s each on 16 vCPUs (AMD EPYC)."]}